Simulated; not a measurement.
{"formula": "Zr2Pt3Zn", "space_group": "P4mm", "property": "optical response and colour of a metal", "method": {"name": "r²SCAN", "program": "dft", "known_error": "In our tests on 21 metals, its reflectance near 633 nm missed the measured one by 4 percentage points in the median, but by 19 to 28 in copper, TiN and AuAl₂, and in an earlier test by 38 in VN."}, "notes": ["The spectrum is that of independent particles, without local fields or spin–orbit coupling. The free electrons' damping isn't calculated, but taken as 0.1 eV. The transitions between bands are smeared by 0.1 eV, and their lifetimes, which would smooth peaks and dips, are left out.", "A reflectance is a flat surface's at normal incidence, and the colour is that of its mirror reflection in daylight. They and ε are means over polarisations. The film is free-standing and has that mean ε, and the sunlight is AM1.5G. The sphere is far smaller than the wavelength, and a value for a range is a mean over photon energy. The dip is the lowest clear local minimum from 390 to 750 nm, and its place is only rough.", "The lowest plasmon is taken as the first energy at which ε₁ rises through zero with an ε₂ under 2, or under 5 if that zero is sharp. The strongest peak of energy loss can lie far higher. Over 8 eV ε₁ often grazes zero, so the plasmon can be many eV wide, and another zero could have counted. Its energy hasn't been tested against measurement."], "structure": {"cell": {"a": 3.499, "c": 8.523}, "sites": [["Zr", "1a", 0, 0, 0], ["Zr", "1b", 0.5, 0.5, 0.481], ["Pt", "1a", 0, 0, 0.3326], ["Pt", "1a", 0, 0, 0.6723], ["Pt", "1b", 0.5, 0.5, 0.1355], ["Zn", "1b", 0.5, 0.5, 0.811]], "relaxed_in": "r²SCAN", "starting_structure": "a calculated one from the Open Quantum Materials Database"}, "values": {"unscreened_plasma_energy_of_free_electrons_eV": 3.97, "least_unscreened_plasma_energy_over_polarisations_eV": 3.24, "polarisation_of_plasmon_and_onset": "across c", "lowest_plasmon_eV": 12.66, "interband_onset_eV": null, "reflectance_percent": {"450 nm": 46, "550 nm": 48, "633 nm": 44, "650 nm": 44}, "permittivity_at_633_nm": {"ε1": 14, "ε2": 15}, "dip_in_reflectance": {"wavelength_nm": 700, "reflectance_percent": 43}, "interband_ε2": {"0.5 eV": 15, "0.75 eV": 8.9, "1 eV": 11, "1.25 eV": 16, "1.5 eV": 16, "2 eV": 15, "3 eV": 17, "5 eV": 14}, "colour_CIELAB": {"L*": 74, "a*": -2, "b*": 0, "C*": 2}, "sunlight_absorbed_by_an_opaque_piece_percent": 52, "daylight_through_a_10_nm_film_percent": 23, "width_of_hyperbolic_range_eV": 0.0, "absorption_of_a_small_sphere_in_water_um2_per_um3": {"400 to 700 nm": 9.3, "700 to 1350 nm": 5.1}, "mean_interband_ε2_from_800_to_2500_nm": 13}, "ground_state": {"method": "r²SCAN", "program": "dft", "energy_above_hull_meV_per_atom": 40, "magnetic_order": "none"}, "notes_on_the_results": {"notes": ["The free electrons' plasma energy is 3.97 eV (4.3 across c and 3.2 along c). The plasmon is given for light polarised across c, where the crystal conducts best. That polarisation's ε₁ first rises through zero at 0.88 eV, but with an ε₂ of 11 that is too damped to count as a plasmon. The lowest zero that is sharp, or has little loss, is the plasmon at 12.66 eV.", "Up to 8 eV, the mean ε₂ of the transitions between bands has a local peak of 21 at 4.4 eV. For light polarised across c, the ε₂ of the transitions between bands is already over 1 at 0.3 eV, the lowest energy that is looked at, so no onset is given. A clear window, in which it stays under 1 just above the plasmon, is looked for only where the plasmon lies under 5 eV.", "At 633 nm, depending on the polarisation, it reflects 43% across c and 46% along c, a contrast of 3 points.", "Between 0.5 and 5 eV, a small sphere of it in water absorbs with its most prominent peak at 0.84 eV, where its cross-section for each volume is 7.3 μm² per μm³ and ε is −3.4 + 10i for the polarisation that absorbs most. By 5 eV that cross-section has risen further, to 37. The sphere's plasmon needs ε₁ near −3.5 and a small ε₂.", "From 4.44 eV to 4.60 eV, ε₁ is negative for one polarisation and positive for another, and that is the widest of several such stretches. But to count as hyperbolic it has to be larger in size than ε₂ in both, and no such range is 0.05 eV wide. Within that stretch it comes nearest at 4.49 eV, where ε is −1.8 + 21i across c and 2.0 + 21i along c."]}, "run_times": {"this_property": ["r²SCAN single point with independent-particle optics (6 atoms, 588 k-points, 147-point k-mesh for the optics, 103 bands, k·p interpolation between the k-points): 46 s on 4 vCPUs (AMD EPYC)."]}}